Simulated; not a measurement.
{"formula": "Ca4Ti4GeSi3O20", "space_group": "P1", "property": "spin–orbit splittings at the band edges", "method": {"name": "r²SCAN with spin–orbit coupling", "program": "dft", "known_error": "In our tests on 11 semiconductors with no atom heavier than tellurium, r²SCAN's split-off energies were typically 5% under the measured ones (in Carrier and Wei, arXiv:cond-mat/0403409), while its gaps are usually too narrow, and its spin splittings have had only one test against measurement (Sakano et al., arXiv:1205.3005)."}, "notes": ["The bands, and so the gap, were made self-consistent with spin–orbit coupling, with no atom moved.", "But for a few atoms, the crystal's cell is nearly 2 copies of a smaller one. The smaller cell's bands and phonon branches are folded into this one's zone, so a gap may be direct, or a state or mode lie at Γ, only by that folding.", "Coordinates of k are in the reciprocal axes of the conventional cell.", "The remaining notes are on the crystal's structure and ground state.", "The crystal's structure is within 0.1 Å of space group P2.", "In a wide-gap oxide of Ti, V, Nb, Ta, Mo or W, the gap in r²SCAN is typically 0 to 15% below the measured edge of absorption, by our tests."], "structure": {"cell": {"a": 6.599, "b": 7.066, "c": 8.742, "alpha": 90.02, "beta": 89.99, "gamma": 113.81}, "sites": [["Ca", "1a", 0, 0, 0], ["Ca", "1a", -0.0002, 0.5005, 0.6539], ["Ca", "1a", 0.5004, 0.9967, 0.4959], ["Ca", "1a", 0.5003, 0.497, 0.1569], ["Ti", "1a", -0.0013, 0.2523, 0.3237], ["Ti", "1a", 0.0009, 0.7489, 0.3231], ["Ti", "1a", 0.4978, 0.7426, 0.8293], ["Ti", "1a", 0.5023, 0.246, 0.8262], ["Ge", "1a", 0.0004, 0.9999, 0.6447], ["Si", "1a", 0.0001, 0.4996, 0.0062], ["Si", "1a", 0.4997, 0.4988, 0.508], ["Si", "1a", 0.4998, 0.9988, 0.1447], ["O", "1a", -0.0003, 0.4995, 0.3937], ["O", "1a", -0.0003, 0.9994, 0.2588], ["O", "1a", 0.0999, 0.3663, 0.113], ["O", "1a", 0.1097, 0.8569, 0.5345], ["O", "1a", 0.1848, 0.6587, 0.8908], ["O", "1a", 0.1896, 0.1731, 0.7719], ["O", "1a", 0.3129, 0.3405, 0.3923], ["O", "1a", 0.3143, 0.8393, 0.2599], ["O", "1a", 0.3997, 0.1322, 0.0392], ["O", "1a", 0.4007, 0.6324, 0.6149], ["O", "1a", 0.4995, 0.4993, 0.8994], ["O", "1a", 0.4998, 0.9994, 0.7568], ["O", "1a", 0.5988, 0.365, 0.6143], ["O", "1a", 0.6004, 0.8656, 0.0396], ["O", "1a", 0.6849, 0.1588, 0.26], ["O", "1a", 0.6863, 0.6581, 0.3927], ["O", "1a", 0.8111, 0.8263, 0.7714], ["O", "1a", 0.815, 0.3409, 0.8907], ["O", "1a", 0.8907, 0.1426, 0.5347], ["O", "1a", 0.8998, 0.6325, 0.1131]], "relaxed_in": "r²SCAN", "starting_structure": "a calculated one from the Materials Project"}, "values": {"r²SCAN_gap_without_the_coupling_eV": 3.4, "r²SCAN_gap_with_the_coupling_eV": 3.4, "valence_top_at": "zone-boundary point k = (0.5, −0.5, 0)", "conduction_bottom_at": "Γ", "valence_spin_splitting_meV": 0, "valence_spin_splitting_coefficient_α_eV_Å": "under 0.05", "conduction_spin_splitting_meV": 0, "conduction_spin_splitting_coefficient_α_eV_Å": "under 0.05"}, "ground_state": {"method": "r²SCAN", "program": "dft", "energy_above_hull_meV_per_atom": 1, "magnetic_order": "none"}, "notes_on_the_results": {"notes": ["Without the coupling, neither edge is a threefold level that lies clear of the other bands, so no split-off energy is given.", "Spins at the valence edge: the band's two branches lie within 1 meV of each other. Near the zone-boundary point k = (0.5, −0.5, 0) they have no splitting that is linear in k, or one with a coefficient under 0.05 eV Å. The fit gives about 0.010, which is too small to be resolved here.", "Spins at the conduction edge: the band's two branches lie within 1 meV of each other. Near Γ they have no splitting that is linear in k, or one with a coefficient under 0.05 eV Å."]}, "run_times": {"this_property": ["r²SCAN+SOC single point with band energies (32 atoms, 24 k-points, with a search for the band edges over many further k-points): 2.7 min on 16 vCPUs (AMD EPYC)."]}}